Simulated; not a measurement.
{"formula": "Zr2FePtSb2", "space_group": "I-42d", "property": "lattice thermal conductivity", "of": {"temperature_K": 300}, "method": {"name": "the phonons' Boltzmann equation with three-phonon, four-phonon and isotope scattering, and wave-like tunnelling between branches, on forces from r²SCAN", "program": "The DFT code, phono3py 4.13 and FourPhonon 1.3, with our own scripts for the force constants", "known_error": "In our test of r²SCAN near 300 K on 44 crystals that are bonded in three dimensions, it lay typically 13% above single crystals' measured values and 50% above polycrystals', and one in ten was off by a factor of 2."}, "notes": ["The crystal is taken as perfectly ordered, and any mixing of its elements on one kind of site, as in a solid solution, would usually lower the conductivity, and greatly if their masses differ widely.", "The conductivity is a mean over directions, for the perfect lattice as it is at 0 K, whether or not that survives to this temperature.", "The force constants were fitted to the forces in 118 randomly displaced supercells, with Born charges found by perturbation theory with r²SCAN.", "The strongest bonds set the cubic forces' share, which says little of a loosely held atom.", "The carriers' medians are weighted by the heat that each mode carries, and that of the free path needn't be the product of the other two. These medians follow whichever modes still carry the heat, so more scattering can raise them.", "Branches are counted from the lowest at each wavevector.", "The phonons' mesh has 810 wavevectors, and a listed mode's share of the heat is that of all its equivalent wavevectors together. The modes nearest Γ also stand for the longer waves that the mesh misses, so their shares, and those of the lowest frequencies, depend on the mesh.", "Tunnelling between branches is in the conductivity, and is left out of the shares of the heat and of the medians.", "Wavevectors q are in the reciprocal axes of the conventional cell.", "The values leave out spin–orbit coupling.", "The remaining notes are on the crystal's structure and ground state.", "The gap in r²SCAN is typically 20 to 30% too narrow, by our tests."], "structure": {"cell": {"a": 6.256, "c": 12.384}, "sites": [["Zr", "8d", 0.2398, 0.25, 0.125], ["Fe", "4a", 0, 0, 0], ["Pt", "4b", 0, 0, 0.5], ["Sb", "8d", 0.7682, 0.25, 0.125]], "relaxed_in": "r²SCAN", "starting_structure": "a calculated one from the Open Quantum Materials Database"}, "values": {"conductivity_W_per_m_K": 9.5, "conductivity_by_axis_W_per_m_K": {"a": 9.7, "b": 9.7, "c": 9.2}, "isotopically_pure_conductivity_W_per_m_K": 9.7, "conductivity_in_100_nm_grains_W_per_m_K": 5.8, "conductivity_by_axis_within_one_100_nm_grain_W_per_m_K": {"a": 5.8, "b": 5.8, "c": 5.6}, "frequency_below_which_heat_is_carried_in_100_nm_grains_cm-1": {"50%": 78, "90%": 178}, "percent_of_heat_by_the_lowest_three_branches_in_100_nm_grains": 58, "lattice_thermal_diffusivity_mm2_per_s": 4.9, "isochoric_heat_capacity_MJ_per_m3_K": 1.93, "heat_carriers": {"median_free_path_nm": 58, "median_speed_km_per_s": 2.5, "median_lifetime_ps": 21, "percent_of_heat_capacity_that_carries_half_the_heat": 1.5}, "frequency_below_which_heat_is_carried_cm-1": {"50%": 63, "90%": 157}, "percent_of_heat_by_frequency_cm-1": {"0 to 20": 5, "20 to 40": 21, "40 to 60": 22, "60 to 80": 21, "80 to 100": 9, "100 to 120": 3, "120 to 140": 6, "140 to 160": 5, "160 to 180": 3, "180 to 200": 2, "over 200": 4}, "percent_of_heat_by_branch": {"1": 22, "2": 23, "3": 28, "4": 2, "5": 2, "6": 1, "7 to 36": 22}, "modes_that_carry_the_most_heat": [{"branch": 3, "at": "q = (1/9, 0, 0)", "equivalent_wavevectors": 4, "frequency_cm-1": 30, "speed_km_per_s": 5.1, "lifetime_ps": 93, "percent_of_heat": 4.2}, {"branch": 3, "at": "q = (1/9, 0, 1/5)", "equivalent_wavevectors": 8, "frequency_cm-1": 40, "speed_km_per_s": 4.9, "lifetime_ps": 55, "percent_of_heat": 3.7}, {"branch": 3, "at": "q = (1/9, 1/9, 1/5)", "equivalent_wavevectors": 8, "frequency_cm-1": 49, "speed_km_per_s": 4.7, "lifetime_ps": 35, "percent_of_heat": 2.0}, {"branch": 1, "at": "q = (1/9, 0, 0)", "equivalent_wavevectors": 4, "frequency_cm-1": 16, "speed_km_per_s": 2.6, "lifetime_ps": 150, "percent_of_heat": 1.9}, {"branch": 3, "at": "q = (0, 0, 1/5)", "equivalent_wavevectors": 2, "frequency_cm-1": 28, "speed_km_per_s": 5.1, "lifetime_ps": 91, "percent_of_heat": 1.8}, {"branch": 3, "at": "q = (2/9, 1/9, 1/5)", "equivalent_wavevectors": 16, "frequency_cm-1": 69, "speed_km_per_s": 4.3, "lifetime_ps": 23, "percent_of_heat": 1.8}, {"branch": 3, "at": "q = (1/9, 1/9, 0)", "equivalent_wavevectors": 4, "frequency_cm-1": 42, "speed_km_per_s": 4.8, "lifetime_ps": 46, "percent_of_heat": 1.6}, {"branch": 2, "at": "q = (1/9, 0, 1/5)", "equivalent_wavevectors": 8, "frequency_cm-1": 23, "speed_km_per_s": 2.9, "lifetime_ps": 68, "percent_of_heat": 1.6}], "heat_capacity_weighted_anharmonic_linewidth_percent_of_frequency": 0.56, "cubic_forces_at_classical_thermal_displacements_percent_of_harmonic": 12, "four_phonon_percent_of_heat_carrying_phonons_scattering": 3, "tunnelling_percent_of_conductivity": 2}, "ground_state": {"method": "r²SCAN", "program": "dft", "energy_above_hull_meV_per_atom": 0, "magnetic_order": "none"}, "notes_on_the_results": {"notes": ["The conductivity would be 3% higher without four-phonon scattering, and unchanged in the relaxation-time approximation.", "Our own correction for the longest sound waves, which phono3py's mesh samples poorly, gives 10% of the conductivity.", "The grains' walls are taken to scatter every phonon. The conductivity in grains includes 0.23 W/(m K) of tunnelling, which was calculated again with the walls' scattering added to the modes' widths. The values by axis within one grain include tunnelling.", "By the fitted force constants, the lowest optical mode at Γ is 98 cm⁻¹, with 59% of its kinetic energy on Sb and 41% on Zr; and the lowest mode of the waves that double the cell, at the zone-boundary point q = (0, 0, 1), is 65 cm⁻¹, moving the atoms mostly perpendicular to c, with 36% of its kinetic energy on Sb, 33% on Pt and 26% on Zr. A mode can be low because its atoms are heavy, so these shares needn't show which atom is held most loosely.", "A separate calculation of its harmonic spectrum, by frozen waves, found no imaginary mode at its own wavevectors."]}, "run_times": {"this_property": ["Drawing of randomly displaced supercells: 2 s on 4 vCPUs (AMD EPYC).", "r²SCAN single point, 112 runs: from 11 s (36 atoms, 12 k-points) to 40 s (60 atoms, 16 k-points) on 16 vCPUs (AMD EPYC), summing to 40 min.", "r²SCAN single point, 10 runs (36 atoms, 9 k-points): 32 to 43 s each on 4 vCPUs (AMD EPYC), summing to 6.1 min.", "r²SCAN DFPT permittivity and Born charges with their ground state (12 atoms, 5×5×5 k-mesh, further k-points of its own for the field's response): 26 s on 16 vCPUs (AMD EPYC).", "phono3py and FourPhonon, phonon Boltzmann transport with three-phonon scattering and randomly sampled four-phonon processes, after a fit of force constants to given forces (12 atoms, 810 three-phonon q-points): 5.2 min on 16 vCPUs (AMD EPYC).", "Together these used 13 vCPU-hours."]}}